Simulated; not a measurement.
{"formula": "SnGe3O8", "space_group": "Immm", "property": "point defect", "of": {"defect": "Ce on Sn's site"}, "method": {"name": "r²SCAN supercell at one k-point, searched from several starting structures in PBEsol, corrected for its size, and set against HSE06's band edges, with the energies of the states that are stable or nearly so from a larger supercell of 252 atoms", "program": "VASP 6.6.1, with our DFT code for the band edges and the permittivity, and pydefect 0.10.1 for the correction", "known_error": "Levels of a 4f shell weren't checked against measurement, but in r²SCAN Eu's lay 1.1 and 2.9 eV nearer the valence band, in two crystals, than an empirical model of spectra puts them; formation energies were 0.5 eV off for Schottky and Frenkel pairs, nearly all in halides, and a like calculation of neutral oxygen vacancies was 0.8 eV off; those tests had no larger supercell."}, "notes": ["Charges from +2 to −2 were calculated, in a supercell of 96 atoms whose images lie 10.8 Å apart. There, at one mean-value k-point, away from Γ, VASP relaxed 18 defect structures with PBEsol, and then, with r²SCAN, the best at each charge that the defect held. A relaxation stops, often at its first step in the second functional, once it is predicted to gain under 4 meV more in the first or 8 meV in the second, and that gain is counted. One that runs out of steps may have up to 50 meV left. The size correction (after Kumagai and Oba) uses a static permittivity of 10.8 to 19.6 by axis.", "Where Ce has a partly filled d or f shell, its levels are less sure, since r²SCAN misplaces such a shell. Spin–orbit coupling is left out, though it is strong in the f shell of Ce.", "O₂ is taken as no richer than at 1000 K and 1 bar, and all else is at 0 K.", "An electron that might trap itself beside it wasn't sought. Only the nearest neighbours are listed, so longer bonds may be left out. HSE06 often makes so wide a gap too narrow, by a few tenths of an eV or, in the widest, by over 2 eV, so levels may lie further from one edge or both than is given, and one just inside the true gap may be missed. The edges' error also passes into the formation energies of charged states, and of those with a shallow or localised carrier.", "The remaining notes are on the crystal's structure and ground state.", "The gap of an oxide of Zn, Cd, In or tetravalent Sn in r²SCAN is often half the real one."], "caution": "Some of these results are doubtful; see the notes after them.", "structure": {"cell": {"a": 5.914, "b": 6.322, "c": 6.424}, "sites": [["Sn", "2a", 0, 0, 0], ["Ge", "2b", 0, 0.5, 0.5], ["Ge", "4f", 0.2527, 0.5, 0], ["O", "4i", 0, 0, 0.3144], ["O", "4j", 0.5, 0, 0.3107], ["O", "8n", 0.2667, 0.1998, 0]], "relaxed_in": "r²SCAN", "starting_structure": "an ordered model of a disordered alloy, made by putting other elements into a structure from the Materials Project or the Crystallography Open Database and relaxing it with the learned potential PET-OMat"}, "values": {"host_band_gap_eV": 3.28, "stable_charges": [0], "transition_levels": [], "formation_energy_with_fermi_level_at_valence_band_top_eV": {"0": 2.67}, "formation_energy_with_fermi_level_in_mid_gap_eV": 2.67, "growth_for_these_energies": {"favours_the_defect": "most", "chemical_potentials_from_elements_at_0_K_eV": {"Ce": -5.7, "Sn": -0.15}, "in_equilibrium_with": ["the phases into which the crystal would decompose, in its place", "solid GeO₂ from the Materials Project", "solid CeO₂ from the Materials Project"]}}, "ground_state": {"method": "r²SCAN", "program": "our DFT code", "energy_above_hull_meV_per_atom": 42, "magnetic_order": "none"}, "notes_on_the_results": {"notes": ["Aligned by the mean electrostatic potential, HSE06's valence-band top lies 0.92 eV below r²SCAN's, and its conduction-band bottom 0.29 eV above r²SCAN's, whose gap is 2.07 eV with the supercell's settings. These values leave out spin–orbit coupling, which hardly changes the ground state's gap. Unless it is said below, a deep level stays put while those edges move, so its depth changes by that edge's shift.", "With r²SCAN, VASP also relaxed the states that are stable or nearly so in a larger supercell, of 252 atoms whose images lie 14.1 Å apart, and corrected them likewise. That changed their energies by −0.10 eV at +1 with the hole trapped and −0.12 eV at 0. The results include those changes, while the structures, the relaxation that follows a capture and any other state's energy are the first cell's. Counting from the valence-band top, the first cell alone gave (+1/0) at 0.35 eV. Not all of that is settled. A still larger cell might move the formation energy by up to as much again, either way.", "At a charge of 0, it has 6 O at 2.13 to 2.21 Å, where Sn had 6 O at 2.02 Å. At a charge of +1 the defect has the localised hole. 60% of its orbital is on one O, with 20% on another O and 7% on one Ce, up to 4.3 Å away. The first O's 2 bonds to Ge, of 1.89 Å, lengthen by 0.08 Å, and its bond to Sn, of 2.01 Å, lengthens by 0.08 Å. Farther out, one O at 2.53 Å moves most, by 0.24 Å inwards.", "At a charge of +2 it or the atoms near it can rearrange, but the best such structure that was found misses being stable by 0.62 eV where it comes nearest: it has 6 O at 2.11 to 2.33 Å, where Sn had 6 O at 2.02 Å, and lies 0.3 Å off the site, and one O atom has moved 1.1 Å off its site.", "These energies put the crystal 42 meV per atom above its competing phases of other formulas, so it is taken as level with them, which narrows the chemical potentials' range or fixes them.", "The following capture's numbers are only for information, and aren't settled, since the energy of one of its two charges isn't. At a charge of +1 the defect can capture an electron from the conduction-band bottom, which frees 2.95 eV. The atoms then move, by 2.4 amu^½ Å in mass-weighted distance, and give 1.12 eV to phonons, so the emission peaks at 1.83 eV. Of that relaxation, 0.33 eV is the correction for the cell's size, mostly for the ions' polarisation beyond it. The motion and its forces are only those within the cell. By the forces that set off that motion, the phonons' mean energy is 64 meV, and so the Huang–Rhys factor is 18. That makes the band 0.63 eV wide at half its height in the cold, and 0.68 eV at 300 K. The two states' parabolas cross 0.75 eV up, which is the classical barrier to capture without light. Any error in HSE06's gap passes into these energies.", "A hole traps itself beside it by 0.33 eV, and in the perfect crystal by 0.21 eV, so the defect hardly binds it, and the energy and levels at a charge of +1 aren't counted.", "These numbers aren't settled, and are only for information. With the Fermi level at the valence-band top, the formation energy came out at 2.96 eV at a charge of +2 and 2.34 eV at +1. A localised carrier's energy is from an orbital of the distorted cell without it, and moves with its band edge from r²SCAN to HSE06. Counted from the valence-band top, the runs put the level (+1/0) at 0.33 eV."]}, "run_times": {"this_property": ["Our DFT code, r²SCAN single point (12 atoms, 72 k-points): 5 s on 4 vCPUs (Intel Xeon 6975P-C).", "Our DFT code, HSE06 single point (12 atoms, 108 k-points): 17 s on 16 vCPUs (AMD EPYC).", "Our DFT code, r²SCAN single point with band energies (12 atoms, 192 k-points, bands at 4 k-points): 6 s on 4 vCPUs (AMD EPYC 9R45).", "Our DFT code, r²SCAN DFPT Γ-point phonons, permittivity and Born charges with their ground state (12 atoms, 5×5×5 k-mesh, further k-points of its own for the field's response): 95 s on 4 vCPUs (Intel Xeon 6975P-C).", "pydefect, finite-size charge corrections, 23 runs: 2 to 5 s each on 4 vCPUs, summing to 56 s.", "Its runs, timed or not, include those on the perfect crystal, and any on an element, but not those behind its hull of competing phases."]}}